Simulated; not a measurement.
{"formula": "Na2InMoF8", "space_group": "Cmmm", "property": "magnetocrystalline anisotropy and orbital moments", "method": {"name": "r²SCAN with spin–orbit coupling, in the projected form, by second variation", "program": "dft", "known_error": "On insulators with first-row d³ or high-spin d⁵ ions in our tests, it missed the measured anisotropy by up to 0.35 meV per magnetic atom. On eight of those in the DFT code, second variation missed by up to 0.13 meV, which was half of that crystal's measured value, and gave the wrong sign for one with a tiny anisotropy. r²SCAN has no unique form for spins that can tilt. On 60 random magnets with small cells, in the DFT code but with older PAW data and coarser k-meshes, the spin–orbit part in its multicollinear form, which we trust less, differed from the projected form's by a median of 21%, and had the other sign for 6. In the projected form, second variation came within 10% of self-consistent runs for 56 of the 58 of those that had both."}, "notes": ["These values belong to the calculated collinear order, which may well not be the real one, and another order would have others.", "The anisotropy field is 2K/M, the magnetic hardness is √(K/μ₀M²), and the bound on the energy product is for a coercivity as large as that field.", "With 4d and 5d ions we have set three insulators against measurements, whose sizes are uncertain by a factor of two or three. For SrRu₂O₆ and NaOsO₃ r²SCAN gave the measured easy axis, but a smaller size, by up to about five times, or fifteen with canting left out. For (NH₄)₂ReF₆, with rubidium standing in for its ammonium, it gave about twice the size that a powder's susceptibility suggests, and the other sign.", "The anisotropy is for 0 K, and includes the dipolar energy. We haven't tested the orbital moments against measurements.", "An element's sites are numbered as they come in the structure.", "The remaining notes are on the crystal's structure and ground state.", "The gap in r²SCAN+U may be too narrow, but a U on Mo or W can also open a gap in a crystal that is really a metal.", "r²SCAN+U can choose the wrong magnetic order, or give one to a crystal that really has none."], "caution": "The crystal's structure or ground state is in some doubt; see the notes after the results.", "values": {"anisotropy_constant_MJ_per_m3": 0.61, "anisotropy_energy_meV_per_magnetic_atom": 0.64, "easy_axis": "b", "hard_axis": "c", "direction_is_clear_of_the_known_error": true, "anisotropy_field_T": 7.4, "magnetic_hardness_parameter": 4.24, "bound_on_the_energy_product_kJ_per_m3": 8, "spin_magnetisation_T": 0.21, "orbital_moments_μB": {"spins along b": {"Mo": -0.079, "F2": 0.003}, "spins along a": {"Mo": -0.075, "F2": 0.0}}}, "structure": {"cell": {"a": 7.009, "b": 7.2, "c": 6.728}, "sites": [["Na", "4k", 0, 0, 0.2527], ["In", "2b", 0.5, 0, 0], ["Mo", "2c", 0.5, 0, 0.5], ["F", "4g", 0.2123, 0, 0], ["F", "4h", 0.211, 0, 0.5], ["F", "8n", 0, 0.32, 0.2533]], "relaxed_in": "r²SCAN+U (U = 2.7 eV on Mo)", "starting_structure": "a calculated one from the Alexandria database"}, "ground_state": {"method": "r²SCAN+U", "program": "dft", "energy_above_hull_meV_per_atom": 18, "magnetic_order": "ferromagnetic", "kind_of_order_is_decided_in_this_method": false}, "notes_on_the_results": {"notes": ["Spin–orbit coupling is added to the collinear state by second variation. In r²SCAN the spin moments within atomic spheres are Mo 1.68, F2 0.06 μB. This calculation leaves out the U, so its moments and gap differ from the ground state's. Without spin–orbit coupling, and on a rough k-mesh, the gap is about 1.8 eV.", "The easiest direction is b. Spins along a cost 0.64 meV per magnetic atom more, and along c, the hardest, 1.31. The barrier between the first two is K = 0.61 MJ/m³.", "In meV per magnetic atom, the energy along a less that along b is made of +0.65 from spin–orbit coupling in second variation and +0.00 from the dipolar fields between the atoms (without a sample's shape). Half the change in each element's spin–orbit energy is Na +0.00, In +0.00, Mo +0.60, F +0.04. That splits what two elements cause together equally between them, and would add up to the first part if second order were exact.", "Orbital moments are means over a site's atoms, projected on orthogonalised (Löwdin) atomic orbitals, in second variation, and positive where parallel to the atom's spin.", "The dipolar part is summed over the spin density of the run without spin–orbit coupling. It leaves out each atom's field on itself, taking an atom to be all the points that lie nearest to it. With touching spheres as the atoms, it would be +0.01 meV per magnetic atom, in place of +0.00.", "In its projected form, r²SCAN sees the spin density only along the direction that is being tested, so a tilt of the spins away from that direction has no exchange field.", "The finest k-mesh has 512 points, with a smearing of 0.05 eV. The directions are compared by their free energies at that smearing. The PAW data and the cutoff, of 627 eV, are the defaults of the DFT code.", "The remaining notes are on the crystal's structure and ground state.", "The magnetic order is undecided, since the lowest states are too close to rank with confidence."]}, "run_times": {"this_property": ["r²SCAN single point (12 atoms, 64 k-points, spin-polarised): 19 s on 4 vCPUs (Intel Xeon).", "NumPy and SciPy, dipolar sum over the spin density: 12 s on 4 vCPUs (Intel Xeon).", "r²SCAN single point with force-theorem magnetic anisotropy, continued from the converged state, 2 runs (12 atoms, 64 k-points, spin-polarised): 45 s and 1.9 min (512-point k-mesh for the non-self-consistent bands) on 4 vCPUs (Intel Xeon).", "Together these used 13 vCPU-minutes."]}}